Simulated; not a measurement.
{"formula": "La3Ag5Zn6", "space_group": "Immm", "property": "relaxed structure and formation energy", "method": {"name": "r²SCAN", "program": "dft", "known_error": "On alloys and other crystals with few anions or none in our tests, it missed measured formation enthalpies by 0.05 eV per atom and volumes by 1.5% on average. Its competing phases and elements may have used any of our builds. Put on one zero, their energies agreed within 0.13 meV per atom in nine of ten, but about one magnetic run in fifty ended in another state."}, "notes": ["A learned potential took the relaxation's first steps, and DFT finished it. No distortion of lower symmetry was looked for, except any that an order of spins or orbitals brings, so the crystal may be unstable against one.", "The hull is built from a list of measured and predicted phases of these elements, in the same method. Most of those were relaxed by a learned potential and then loosely by DFT, which in a few left the potential's cell as it was.", "In our tests the cohesive energies of 22 transition metals missed by 0.4 eV per atom on average, and a compound carries its elements' errors in proportion.", "The states at the Fermi level are averaged over about 0.1 eV.", "A label such as La1 counts that element's sites, in the structure's order.", "The formation energy is relative to double hcp La, fcc Ag and hcp Zn.", "Our list of phases has no other structure of this formula, so none was compared."], "values": {"formation_energy_eV_per_atom": -0.285, "energy_above_hull_meV_per_atom": 35, "cohesive_energy_eV_per_atom": 2.78, "band_gap_eV": 0.0, "states_at_fermi_level_per_eV_per_atom": 0.49, "unenhanced_sommerfeld_coefficient_mJ_per_K2_per_mol_of_atoms": 1.17, "density_g_per_cm3": 7.79, "volume_Å3_per_atom": 20.52, "magnetic_order": "none", "dimensions_of_bonding": 3, "is_polar": false, "nearest_neighbours_Å": {"Ag–Zn": 2.64, "La–Zn": 3.16}, "neighbours": {"La1": "8 Zn (4 at 3.24 and 4 at 3.67 Å) and 8 Ag at 3.46 Å", "La2": "8 Zn (4 at 3.16, 2 at 3.26 and 2 at 3.59 Å) and 8 Ag (4 at 3.22, 2 at 3.36 and 2 at 3.51 Å)", "Ag1": "8 Zn (4 at 2.64 and 4 at 2.90 Å) and 4 La at 3.51 Å", "Ag2": "4 Zn (2 at 2.66, 1 at 2.67 and 1 at 2.86 Å), 1 Ag at 2.84 Å and 5 La (2 at 3.22, 1 at 3.36 and 2 at 3.46 Å)", "Zn1": "4 Ag (2 at 2.67 and 2 at 2.90 Å), 4 Zn at 2.83 Å and 4 La (2 at 3.26 and 2 at 3.67 Å)", "Zn2": "4 Ag (1 at 2.64, 2 at 2.66 and 1 at 2.86 Å), 2 Zn at 2.83 Å and 4 La (2 at 3.16, 1 at 3.24 and 1 at 3.59 Å) [1 more Zn at 3.44 Å]"}, "lowest_mixture_of_other_formulas": [{"formula": "LaZn4", "space_group": "Cmcm", "share_of_atoms": 0.536, "formation_energy_eV_per_atom": -0.372, "structure_is_from": "the Materials Project"}, {"formula": "La14Ag51", "space_group": "P-6", "share_of_atoms": 0.404, "formation_energy_eV_per_atom": -0.253, "structure_is_from": "the Materials Project"}, {"formula": "LaAg2", "space_group": "Imma", "share_of_atoms": 0.061, "formation_energy_eV_per_atom": -0.3, "structure_is_from": "the Materials Project"}], "energy_above_that_mixture_meV_per_atom": 35}, "structure": {"cell": {"a": 4.497, "b": 9.479, "c": 13.478}, "sites": [["La", "2a", 0, 0, 0], ["La", "4i", 0, 0, 0.2999], ["Ag", "2d", 0.5, 0, 0.5], ["Ag", "8l", 0, 0.3503, 0.3354], ["Zn", "4h", 0, 0.1939, 0.5], ["Zn", "8l", 0, 0.2891, 0.1275]], "relaxed_in": "r²SCAN", "before_relaxation": {"source": "a calculated one from the Alexandria database", "space_group": "Immm", "cell": {"a": 4.552, "b": 9.512, "c": 13.597}, "sites": [["La", "2a", 0, 0, 0], ["La", "4i", 0, 0, 0.2976], ["Ag", "2d", 0.5, 0, 0.5], ["Ag", "8l", 0, 0.3514, 0.3378], ["Zn", "4h", 0, 0.1865, 0.5], ["Zn", "8l", 0, 0.2895, 0.1306]]}}, "notes_on_the_results": {"notes": ["The relaxed crystal is itself among the listed phases, one from Alexandria.", "No lower state came from starting with parallel or opposed spins."]}, "run_times": {"relaxation_and_ground_state": ["The learned potential PET-MAD, first guess at the structure, which DFT may not use (14 atoms): 17 s on 4 vCPUs (AMD EPYC).", "r²SCAN single point, 14 runs: from 11 s (14 atoms, 45 k-points, spin-polarised) to 3.2 min (28 atoms, 96 k-points, spin-polarised, light settings) on 4 vCPUs, summing to 12 min.", "r²SCAN relaxation, 2 runs (14 atoms): 33 s (135 k-points, 5 steps) and 59 s (324 k-points, 4 steps) on 4 vCPUs.", "r²SCAN single point with band energies (14 atoms, 144 k-points, bands at 135 k-points): 57 s on 4 vCPUs (Intel Xeon 6975P-C).", "Together these used 60 vCPU-minutes."]}}